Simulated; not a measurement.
{"formula": "Ba2RuPtP", "space_group": "P4/nmm", "property": "optical response and colour of a metal", "method": {"name": "r²SCAN+rVV10", "program": "dft", "known_error": "In our tests on 21 metals, its reflectance near 633 nm missed the measured one by 4 percentage points in the median, but by 19 to 28 in copper, TiN and AuAl₂, and in an earlier test by 38 in VN."}, "notes": ["The spectrum is that of independent particles, without local fields or spin–orbit coupling. The free electrons' damping isn't calculated, but taken as 0.1 eV. The transitions between bands are smeared by 0.1 eV, and their lifetimes, which would smooth peaks and dips, are left out.", "A reflectance is a flat surface's at normal incidence, and the colour is that of its mirror reflection in daylight. They and ε are means over polarisations. The film is free-standing and has that mean ε, and the sunlight is AM1.5G. The sphere is far smaller than the wavelength, and a value for a range is a mean over photon energy. The dip is the lowest clear local minimum from 390 to 750 nm, and its place is only rough.", "The lowest plasmon is taken as the first energy at which ε₁ rises through zero with an ε₂ under 2, or under 5 if that zero is sharp. The strongest peak of energy loss can lie far higher. Over 8 eV ε₁ often grazes zero, so the plasmon can be many eV wide, and another zero could have counted. Its energy hasn't been tested against measurement."], "structure": {"origin_choice": 2, "cell": {"a": 4.197, "c": 15.404}, "sites": [["Ba", "2c", 0.25, 0.25, 0.1754], ["Ba", "2c", 0.25, 0.25, 0.5906], ["Ru", "2a", 0.75, 0.25, 0], ["Pt", "2c", 0.25, 0.25, 0.3759], ["P", "2c", 0.25, 0.25, 0.9285]], "relaxed_in": "r²SCAN+rVV10", "starting_structure": "a calculated one from the Alexandria database"}, "values": {"unscreened_plasma_energy_of_free_electrons_eV": 2.35, "least_unscreened_plasma_energy_over_polarisations_eV": 1.16, "polarisation_of_plasmon_and_onset": "across c", "lowest_plasmon_eV": 10.46, "interband_onset_eV": null, "reflectance_percent": {"450 nm": 39, "550 nm": 34, "633 nm": 31, "650 nm": 31}, "permittivity_at_633_nm": {"ε1": 6.7, "ε2": 7.7}, "dip_in_reflectance": {"wavelength_nm": 650, "reflectance_percent": 31}, "interband_ε2": {"0.5 eV": 26, "0.75 eV": 25, "1 eV": 12, "1.25 eV": 12, "1.5 eV": 11, "2 eV": 7.6, "3 eV": 12, "5 eV": 7.0}, "colour_CIELAB": {"L*": 65, "a*": -1, "b*": -7, "C*": 7}, "sunlight_absorbed_by_an_opaque_piece_percent": 60, "daylight_through_a_10_nm_film_percent": 42, "width_of_hyperbolic_range_eV": 0.0, "absorption_of_a_small_sphere_in_water_um2_per_um3": {"400 to 700 nm": 13, "700 to 1350 nm": 9.3}, "mean_interband_ε2_from_800_to_2500_nm": 17}, "ground_state": {"method": "r²SCAN+rVV10", "program": "dft", "energy_above_hull_meV_per_atom": 78, "magnetic_order": "none"}, "notes_on_the_results": {"notes": ["The free electrons' plasma energy is 2.35 eV (2.8 across c and 1.2 along c). The plasmon is given for light polarised across c, where the crystal conducts best. That polarisation's ε₁ first rises through zero at 0.51 eV, but with an ε₂ of 29 that is too damped to count as a plasmon. The lowest zero that is sharp, or has little loss, is the plasmon at 10.46 eV.", "Up to 8 eV, the mean ε₂ of the transitions between bands has local peaks of 30 at 0.6 eV and 13 at 2.9 eV. For light polarised across c, the ε₂ of the transitions between bands is already over 1 at 0.3 eV, the lowest energy that is looked at, so no onset is given. A clear window, in which it stays under 1 just above the plasmon, is looked for only where the plasmon lies under 5 eV.", "At 633 nm, by axis, ε is 8.0 + 9.4i across c and 4.1 + 4.4i along c. Depending on the polarisation, it reflects 35% across c and 22% along c, a contrast of 13 points.", "Between 0.5 and 5 eV, a small sphere of it in water absorbs with its most prominent peak at 1.60 eV, where its cross-section for each volume is 14 μm² per μm³ and ε is −0.03 + 5.5i for the polarisation that absorbs most. By 5 eV that cross-section has risen further, to 60. The sphere's plasmon needs ε₁ near −3.5 and a small ε₂.", "From 4.62 eV to 6.21 eV, ε₁ is negative for one polarisation and positive for another, and that is the widest of several such stretches. But to count as hyperbolic it has to be larger in size than ε₂ in both, and no such range is 0.05 eV wide. Within that stretch it comes nearest at 5.21 eV, where ε is −1.7 + 6.3i across c and 2.4 + 9.1i along c."]}, "run_times": {"this_property": ["r²SCAN+rVV10 single point with independent-particle optics (10 atoms, 256 k-points, 128-point k-mesh for the optics, 175 bands, k·p interpolation between the k-points): 4.4 min on 4 vCPUs (Intel Xeon)."]}}